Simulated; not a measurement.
{"formula": "Ba2InO4", "space_group": "I4/mmm", "property": "orbital make-up of the electronic states", "method": {"name": "r²SCAN, with Löwdin's projections of the states", "program": "our DFT code", "known_error": "In our tests on 61 crystals, our DFT code and VASP agreed within 0.05 eV on a centre and 1 point on a share nine times in ten, but another choice of orbitals often changes a share by 10 to 60% of itself, and typically moves a centre by 0.1 eV, or by 0.3 for an early metal's d and 0.7 for a metal's p."}, "notes": ["Our DFT code projects the states on free atoms' orbitals, made orthogonal by Löwdin's method, and our own script averages over energy, so counts and shares are approximate.", "A shell's centre is the mean energy of the middle 80% of its filled states, over all its element's atoms, and its marks are the means around their 10% and 90% points. Its count includes its share of the bonds, so a formally empty shell has one too.", "What a shell has below the lowest energy that is counted, as in the 2s bands of N, O and F, is left out, so its count can be short.", "Energies are from the Fermi level, and states are counted down to −12 eV, or −17 for Ba 5p and In 5s. A shell may have gaps between its marks, so its centre is a mean and needn't be a level. Weight in a distant band can pull a mark far out, and the centre too.", "Densities of states are of both spins, and are converged to about 5%, except beside narrow peaks and in dips. Those at the Fermi level are averaged over about 0.1 eV, so beside a steep edge they take in its tail.", "The rest of the states lies in shells that aren't named, such as most elements' outer s, or in no orbital, as between the atoms. Most metals' empty p shells aren't projected on, so their neighbours' counts and shares take in part of that weight.", "The empty d shell of Ba is projected on for the shares, and not for the counts.", "The d shell of Ba is wide enough to take in part of the neighbours' states, so its weight at the Fermi level can be too high.", "These states are calculated without spin–orbit coupling, which would split Ba 5p and In 5p.", "The remaining notes are on the crystal's structure and ground state.", "Without a U, r²SCAN can turn an insulating oxide or halide with moments into a metal.", "r²SCAN can give a metal moments that are too large, or that the real one lacks, and can choose the wrong order."], "structure": {"cell": {"a": 4.223, "c": 13.305}, "sites": [["Ba", "4e", 0, 0, 0.3566], ["In", "2a", 0, 0, 0], ["O", "4c", 0, 0.5, 0], ["O", "4e", 0, 0, 0.1625]], "relaxed_in": "r²SCAN", "starting_structure": "a calculated one from the Alexandria database"}, "values": {"filled_shells": {"Ba 5p": {"electrons_per_atom": 5.9, "centre_eV": -10.52, "lower_mark_eV": -10.8, "upper_mark_eV": -9.9}, "In 5s": {"electrons_per_atom": 0.5, "centre_eV": -4.89, "lower_mark_eV": -8.4, "upper_mark_eV": -2.8}, "In 5p": {"electrons_per_atom": 0.7, "centre_eV": -2.82, "lower_mark_eV": -7.0, "upper_mark_eV": -1.2}, "O 2p": {"electrons_per_atom": 5.1, "centre_eV": -1.29, "lower_mark_eV": -3.5, "upper_mark_eV": -0.4}}, "states_at_the_fermi_level_per_eV_per_atom": 0.36, "mean_states_per_eV_per_atom_in_ranges_from_the_fermi_level": {"−1.5 to 0 eV": 1.38, "−0.3 to 0 eV": 0.66, "0 to 0.3 eV": 0.26, "0 to 1.5 eV": 0.095}, "shares_at_the_fermi_level_percent": {"O 2p": 92, "Ba 5d": 2, "the rest": 5}, "states_at_the_fermi_level_per_eV_per_atom_of_its_element": {"Ba 5d": 0.03, "In 5s": 0.004, "In 5p": 0.011, "O 2p": 0.58}}, "ground_state": {"method": "r²SCAN", "program": "our DFT code", "energy_above_hull_meV_per_atom": 64, "magnetic_order": "ferromagnetic"}, "notes_on_the_results": {"notes": ["Within 1.5 eV of the Fermi level the density of states, per eV and atom and averaged over about 0.1 eV, is highest (1.76) at −0.90 eV. It stays above half of that from −1.73 to −0.28 eV, which reaches beyond those 1.5 eV. Within 1.5 eV of the Fermi level it is lowest (0.000) at the upper end of that range."]}, "run_times": {"this_property": ["Our DFT code, r²SCAN single point with density of states, 2 runs (7 atoms, 9×9×9 k-mesh, 16×16×16 k-mesh for the density of states, spin-polarised): 29 s each on 16 vCPUs (AMD EPYC).", "Of these, the runs added for the analysis of the shells (methods run: r²SCAN) used 7.7 vCPU-minutes.", "Of these, the runs added for the analysis of the Fermi level (methods run: r²SCAN) used 7.7 vCPU-minutes.", "A calculation may also rest on runs that weren't added for it."]}}